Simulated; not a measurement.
{"formula": "Fe2Sn(PO4)3", "space_group": "R-3c", "property": "refractive index and optical absorption", "method": {"name": "r²SCAN+U by independent particles, moved to HSE06's gap, without excitons, local fields, phonons or spin–orbit coupling", "program": "dft", "known_error": "We have no test on magnets, and in our tests on 54 other crystals with direct gaps over 1.2 eV, it missed the refractive index measured below the gap by 3% on average."}, "notes": ["HSE06 can hold up moments and open a false gap in a compound that is really a metal, as many with one d electron or a mixed valence are.", "The onsets share the error of HSE06's gap. In our tests on 44 magnetic insulators of 3d metals, HSE06 missed the measured gap, mostly an edge of absorption, by 0.7 eV on average, and was usually too wide.", "Coordinates of k are in the reciprocal axes of the conventional cell.", "The remaining notes are on the crystal's structure and ground state.", "In our tests on oxides, the gap in r²SCAN with a U missed measured ones by 0.5 eV on average, and was about as often too wide as too narrow.", "r²SCAN+U can choose the wrong magnetic order, or give one to a crystal that really has none."], "caution": "Some of these results are doubtful; see the notes after them.", "values": {"refractive_index_at_long_wavelengths": 1.95, "electronic_permittivity": 3.81, "refractive_index_at_589_nm": 1.83, "refractive_index_at_589_nm_by_polarisation": {"across c": 2.04, "along c": 1.72}, "birefringence_at_long_wavelengths": 0.153, "birefringence_at_589_nm": 0.314, "abbe_number": null, "onset_of_direct_absorption_at_1_per_μm_eV": 1.88, "onset_above_band_gap_eV": 0.7, "onset_of_direct_absorption_at_10_per_μm_eV": 1.95, "direct_absorption_at_589_nm_per_μm": 18, "efficiency_of_an_ideal_solar_cell_0.5_μm_thick_by_direct_absorption_percent": 10.1}, "structure": {"cell": {"a": 8.605, "c": 21.36}, "sites": [["Fe", "12c", 0, 0, 0.1486], ["Sn", "6b", 0, 0, 0], ["P", "18e", 0.2931, 0, 0.25], ["O", "36f", 0.0001, 0.1976, 0.1905], ["O", "36f", 0.017, 0.1822, 0.9204]], "relaxed_in": "r²SCAN+U (U = 2.5 eV on Fe)", "starting_structure": "a calculated one from the Alexandria database"}, "ground_state": {"method": "r²SCAN+U", "program": "dft", "energy_above_hull_meV_per_atom": 101, "magnetic_order": "antiferromagnetic"}, "notes_on_the_results": {"notes": ["Every transition is moved up by 0.73 eV, which makes the least direct gap 1.39 eV, as in HSE06. The band gap in HSE06 is 1.18 eV, and without phonons nothing is absorbed between the two.", "The transition across r²SCAN+U's least direct gap, at a point near k = (0, 0, 0.6), is forbidden or nearly so: its Kane energy 2|p|²/m is under 0.01 eV. No transition at that point up to 3.0 eV higher has a mean Kane energy of 1 eV.", "Direct absorption that is under 1 per μm, but can still matter in a thick piece, begins at the least direct gap of 1.39 eV.", "Some polarisation reaches 1 per μm at 1.45 eV, but from 1.51 to 1.86 eV none does, and only at 1.93 eV do they all. By axis, it is first reached at 1.93 eV across c and 1.45 eV along c. In between, the strongest absorption falls back to 0.00 per μm, at 1.67 eV.", "Up to 8 eV, the mean ε₂, smoothed by 0.1 eV, has 5 peaks, of which the lowest in energy and the most prominent are 2.4 at 2.0 eV, 1.8 at 3.0 eV, 2.5 at 4.3 eV and 4.6 at 5.3 eV.", "Light of 589 nm lies above the direct gap, so the index there is the real part of a complex one, which we haven't tested and which can change fast with the wavelength. The mean index doesn't rise from 656 nm to 486, where it is 2.47 and 1.98, so it has no Abbe number.", "Sunlight (AM1.5G) offers 40.8 mA/cm² above the band gap of 1.18 eV, of which a film 500 nm thick on a mirror, with no reflection at its front, absorbs 12.8 by direct transitions. With only the radiative loss of a perfect absorber with that gap, a film's efficiency would be 10.1%. That is as uncertain as the absorption near the edge.", "The shift exceeds the gap that it corrects, so the strength of the absorption near the edge is uncertain. Where that absorption is strong, the index is uncertain too, even at long wavelengths. In a magnet one shift for all transitions is crude, and those within an ion's own shell, which colour many such crystals, are missing.", "A weaker band lies below the main absorption, and the onset at 1 per μm may be either's."]}, "run_times": {"this_property": ["HSE06 single point with band energies (36 atoms, 16 k-points, bands at 3 k-points, spin-polarised): 72 s on 16 vCPUs (AMD EPYC).", "r²SCAN+U single point with independent-particle optics (36 atoms, 108 k-points, 254 bands, k·p interpolation between the k-points, spin-polarised): 92 s on 16 vCPUs (AMD EPYC).", "r²SCAN+U single point with independent-particle optics (36 atoms, 108 k-points, 1 k-point for the optics, 66 empty bands, spin-polarised): 54 s on 16 vCPUs (AMD EPYC).", "Together these used 58 vCPU-minutes."]}}